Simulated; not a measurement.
{"formula": "CoGe2", "space_group": "Cmce", "property": "shifts of the vibrations at Γ with pressure", "method": {"name": "harmonic modes at Γ, from force constants by perturbation theory in r²SCAN, in cells with 2% less and more volume, with the shape and atoms relaxed", "program": "The DFT code, with our own scripts for the modes and their slopes", "known_error": "In our only test on a metal, Sb, the slope was nearly twice the measured one, while in 14 insulators without moments, half of 62 measured slopes, all under 10 cm⁻¹ per GPa, were met within 0.4."}, "notes": ["A Grüneisen parameter is −d ln ν/d ln V, and a slope is that times the frequency over the bulk modulus, both at zero pressure and 0 K.", "In our tests, two codes' Grüneisen parameters differed by up to 0.15 for lines above 170 cm⁻¹, and mostly by up to 0.4 for those from 90 to 150, and none under 90 was compared. For a line near 90 cm⁻¹ that pressure softens fast, they were −5.9 and −4.4.", "In our tests on 20 non-magnetic metals in r²SCAN, 1.5 times the k-points along each axis changed the highest line's Grüneisen parameter by 3% or less in 18, and by 10 and 14% in the other two.", "The k-points can move a metal's low modes far: in our tests a denser mesh raised one by half in one metal, and made a large imaginary one real in another.", "The remaining notes are on the crystal's structure and ground state.", "r²SCAN puts the magnetic metals Cr, Fe and Co too low in energy beside many of their compounds, so one that has been made can seem unstable, most of all where that element is among its competing phases."], "caution": "Some of these results are doubtful; see the notes after them.", "values": {"highest_mode_slope_cm-1_per_GPa": 4.2, "highest_mode_gruneisen_parameter": 2.05, "least_gruneisen_parameter_of_modes_from_50_cm-1": 1.0, "modes": [{"frequency_cm-1": 117, "symmetry": "B1u", "allowed_in": "infrared", "gruneisen_parameter": 1.5, "slope_cm-1_per_GPa": 1.2, "kinetic_energy_and_motion": "Ge 96%"}, {"frequency_cm-1": 118, "symmetry": "B2u", "allowed_in": "infrared", "gruneisen_parameter": 1.6, "slope_cm-1_per_GPa": 1.3, "kinetic_energy_and_motion": "Ge 97%"}, {"frequency_cm-1": 119, "symmetry": "B1g", "allowed_in": "Raman", "gruneisen_parameter": 2.0, "slope_cm-1_per_GPa": 1.7, "kinetic_energy_and_motion": "Ge 98%"}, {"frequency_cm-1": 120, "symmetry": "Ag", "allowed_in": "Raman", "gruneisen_parameter": 2.4, "slope_cm-1_per_GPa": 2.0, "kinetic_energy_and_motion": "Ge 100%"}, {"frequency_cm-1": 120, "symmetry": "B3u", "allowed_in": "infrared", "gruneisen_parameter": 2.4, "slope_cm-1_per_GPa": 2.0, "kinetic_energy_and_motion": "Ge 100%"}, {"frequency_cm-1": 142, "symmetry": "B2g", "allowed_in": "Raman", "gruneisen_parameter": 1.9, "slope_cm-1_per_GPa": 1.9, "kinetic_energy_and_motion": "Ge 53%, Co 47%"}, {"frequency_cm-1": 143, "symmetry": "Au", "allowed_in": "neither Raman nor infrared", "gruneisen_parameter": 2.0, "slope_cm-1_per_GPa": 2.0, "kinetic_energy_and_motion": "Ge 100%"}, {"frequency_cm-1": 145, "symmetry": "B1g", "allowed_in": "Raman", "gruneisen_parameter": 1.6, "slope_cm-1_per_GPa": 1.6, "kinetic_energy_and_motion": "Co 57%, Ge 43%"}, {"frequency_cm-1": 152, "symmetry": "B1u", "allowed_in": "infrared", "gruneisen_parameter": 1.1, "slope_cm-1_per_GPa": 1.2, "kinetic_energy_and_motion": "Ge 63%, Co 37%"}, {"frequency_cm-1": 154, "symmetry": "Au", "allowed_in": "neither Raman nor infrared", "gruneisen_parameter": 1.9, "slope_cm-1_per_GPa": 2.0, "kinetic_energy_and_motion": "Co 74%, Ge 26%"}, {"frequency_cm-1": 157, "symmetry": "B1g", "allowed_in": "Raman", "gruneisen_parameter": 1.0, "slope_cm-1_per_GPa": 1.1, "kinetic_energy_and_motion": "Ge 50%, Co 50%"}, {"frequency_cm-1": 161, "symmetry": "B2g", "allowed_in": "Raman", "gruneisen_parameter": 1.1, "slope_cm-1_per_GPa": 1.2, "kinetic_energy_and_motion": "Ge 81%, Co 19%"}, {"frequency_cm-1": 165, "symmetry": "Ag", "allowed_in": "Raman", "gruneisen_parameter": 2.2, "slope_cm-1_per_GPa": 2.5, "kinetic_energy_and_motion": "Ge 100%"}, {"frequency_cm-1": 166, "symmetry": "B3g", "allowed_in": "Raman", "gruneisen_parameter": 1.4, "slope_cm-1_per_GPa": 1.6, "kinetic_energy_and_motion": "Ge 78%, Co 22%; stretches Ge–Ge"}, {"frequency_cm-1": 168, "symmetry": "B2u", "allowed_in": "infrared", "gruneisen_parameter": 1.8, "slope_cm-1_per_GPa": 2.0, "kinetic_energy_and_motion": "Ge 76%, Co 24%; stretches Ge–Ge"}, {"frequency_cm-1": 170, "symmetry": "B1u", "allowed_in": "infrared", "gruneisen_parameter": 2.02, "slope_cm-1_per_GPa": 2.4, "kinetic_energy_and_motion": "Ge 88%; stretches Ge–Ge and Co–Ge"}, {"frequency_cm-1": 170, "symmetry": "B3g", "allowed_in": "Raman", "gruneisen_parameter": 1.84, "slope_cm-1_per_GPa": 2.2, "kinetic_energy_and_motion": "Ge 99%; stretches Ge–Ge"}, {"frequency_cm-1": 173, "symmetry": "B3u", "allowed_in": "infrared", "gruneisen_parameter": 2.58, "slope_cm-1_per_GPa": 3.1, "kinetic_energy_and_motion": "Ge 66%, Co 34%"}, {"frequency_cm-1": 202, "symmetry": "Ag", "allowed_in": "Raman", "gruneisen_parameter": 2.29, "slope_cm-1_per_GPa": 3.2, "kinetic_energy_and_motion": "Ge 96%; stretches Ge–Ge"}, {"frequency_cm-1": 220, "symmetry": "B2g", "allowed_in": "Raman", "gruneisen_parameter": 2.37, "slope_cm-1_per_GPa": 3.6, "kinetic_energy_and_motion": "Co 88%; stretches Co–Ge"}, {"frequency_cm-1": 221, "symmetry": "B2u", "allowed_in": "infrared", "gruneisen_parameter": 2.31, "slope_cm-1_per_GPa": 3.5, "kinetic_energy_and_motion": "Co 87%; stretches Co–Ge"}, {"frequency_cm-1": 227, "symmetry": "B1g", "allowed_in": "Raman", "gruneisen_parameter": 2.4, "slope_cm-1_per_GPa": 3.8, "kinetic_energy_and_motion": "Ge 59%, Co 41%; stretches Co–Ge and Ge–Ge"}, {"frequency_cm-1": 230, "symmetry": "B2g", "allowed_in": "Raman", "gruneisen_parameter": 2.34, "slope_cm-1_per_GPa": 3.7, "kinetic_energy_and_motion": "Ge 54%, Co 46%; stretches Co–Ge and Ge–Ge"}, {"frequency_cm-1": 231, "symmetry": "B3g", "allowed_in": "Raman", "gruneisen_parameter": 1.84, "slope_cm-1_per_GPa": 2.9, "kinetic_energy_and_motion": "Ge 100%; stretches Ge–Ge"}, {"frequency_cm-1": 231, "symmetry": "B1u", "allowed_in": "infrared", "gruneisen_parameter": 2.29, "slope_cm-1_per_GPa": 3.7, "kinetic_energy_and_motion": "Co 67%, Ge 33%; stretches Co–Ge"}, {"frequency_cm-1": 232, "symmetry": "Au", "allowed_in": "neither Raman nor infrared", "gruneisen_parameter": 2.37, "slope_cm-1_per_GPa": 3.8, "kinetic_energy_and_motion": "Ge 74%, Co 26%; stretches Ge–Ge and Co–Ge"}, {"frequency_cm-1": 235, "symmetry": "B3u", "allowed_in": "infrared", "gruneisen_parameter": 2.06, "slope_cm-1_per_GPa": 3.4, "kinetic_energy_and_motion": "Ge 63%, Co 37%; stretches Co–Ge and Ge–Ge"}, {"frequency_cm-1": 238, "symmetry": "B1g", "allowed_in": "Raman", "gruneisen_parameter": 2.42, "slope_cm-1_per_GPa": 4.0, "kinetic_energy_and_motion": "Co 51%, Ge 49%; stretches Co–Ge"}, {"frequency_cm-1": 252, "symmetry": "B3g", "allowed_in": "Raman", "gruneisen_parameter": 2.03, "slope_cm-1_per_GPa": 3.5, "kinetic_energy_and_motion": "Ge 100%; stretches Ge–Ge"}, {"frequency_cm-1": 256, "symmetry": "B1u", "allowed_in": "infrared", "gruneisen_parameter": 2.24, "slope_cm-1_per_GPa": 4.0, "kinetic_energy_and_motion": "Co 52%, Ge 48%; stretches Co–Ge"}, {"frequency_cm-1": 258, "symmetry": "B2u", "allowed_in": "infrared", "gruneisen_parameter": 2.14, "slope_cm-1_per_GPa": 3.8, "kinetic_energy_and_motion": "Co 57%, Ge 43%; stretches Co–Ge"}, {"frequency_cm-1": 285, "symmetry": "Ag", "allowed_in": "Raman", "gruneisen_parameter": 2.16, "slope_cm-1_per_GPa": 4.3, "kinetic_energy_and_motion": "Co 96%; stretches Co–Ge"}, {"frequency_cm-1": 294, "symmetry": "B3g", "allowed_in": "Raman", "gruneisen_parameter": 2.05, "slope_cm-1_per_GPa": 4.2, "kinetic_energy_and_motion": "Co 77%, Ge 23%; stretches Co–Ge"}], "bulk_modulus_GPa": 145, "percent_change_of_axes_for_1_percent_of_volume": {"a": 0.34, "b": 0.33, "c": 0.33}}, "structure": {"cell": {"a": 10.793, "b": 5.6, "c": 5.607}, "sites": [["Co", "8d", 0.117, 0, 0], ["Ge", "8e", 0.25, 0.2481, 0.25], ["Ge", "8f", 0, 0.1585, 0.3415]], "relaxed_in": "r²SCAN", "starting_structure": "a calculated one from the Materials Project"}, "ground_state": {"method": "r²SCAN", "program": "dft", "energy_above_hull_meV_per_atom": 60, "magnetic_order": "none"}, "notes_on_the_results": {"notes": ["If it's really a metal, free electrons largely hide the infrared lines.", "A separate calculation of its harmonic spectrum, by frozen waves, found no imaginary mode at its own wavevectors."]}, "run_times": {"this_property": ["r²SCAN relaxation in a fixed cell, 6 runs (12 atoms, 560 k-points): from 15 s (1 step) to 21 s (3 steps) on 16 vCPUs (AMD EPYC), summing to 1.8 min.", "r²SCAN DFPT Γ-point phonons with their ground state, 3 runs (12 atoms, 560 k-points): 36 to 43 min each on 16 vCPUs (AMD EPYC), summing to 2.0 h.", "Together these used 33 vCPU-hours."]}}